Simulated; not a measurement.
{"formula": "PdTeI", "space_group": "P4_2/mmc", "property": "plasma frequency and Fermi velocity", "method": {"name": "r²SCAN+rVV10", "program": "The DFT code and BoltzTraP2 26.3.1", "known_error": "In our tests on 28 metals, its plasma frequencies missed the measured ones by 13% in the median and were mostly too high, most of all in the magnets Fe and FeSn, at 1.7 and 2.6 times the measured."}, "notes": ["BoltzTraP2 interpolated the bands from 164 irreducible k-points. The sums over the Fermi surface are at 300 K, without spin–orbit coupling. The plasma frequency is Drude's, unscreened. All electrons are taken to have one mean free path λ, which isn't calculated. Correlations that make electrons heavier are left out."], "caution": "Some of these results are doubtful; see the notes after them.", "structure": {"cell": {"a": 7.873, "c": 5.675}, "sites": [["Pd", "4j", 0.2504, 0, 0], ["Te", "4l", 0.2171, 0, 0.5], ["I", "4k", 0.2418, 0.5, 0.5]], "relaxed_in": "r²SCAN+rVV10", "starting_structure": "a calculated one from the Materials Project"}, "values": {"plasma_frequency_eV": 4.03, "rms_fermi_velocity_1e5_m_per_s": 7.85, "resistivity_times_mean_free_path_1e-16_ohm_m2": 25.6, "lowest_plasma_frequency_eV": 1.25, "highest_plasma_frequency_eV": 6.76, "resistivity_times_mean_free_path_along_best_axis_1e-16_ohm_m2": 9.75, "resistivity_times_mean_free_path_along_worst_axis_1e-16_ohm_m2": 138}, "ground_state": {"method": "r²SCAN+rVV10", "program": "dft", "energy_above_hull_meV_per_atom": 0, "magnetic_order": "none"}, "notes_on_the_results": {"notes": ["The plasma frequency is 1.25 eV in the ab plane and 6.76 along c, with a root mean square of 4.03. On their own k-mesh, these sums have 0.30 states per eV and atom at the Fermi level.", "The resistivity times λ is 138 × 10⁻¹⁶ Ω m² in the ab plane and 9.75 along c, with a harmonic mean of 25.6.", "Its free electrons move almost only along one direction. Such a metal often opens a gap by a Peierls distortion, which needs a larger cell or less symmetry than the relaxation allows."]}, "run_times": {"this_property": ["r²SCAN+rVV10 single point with band energies, 5 runs (12 atoms, 175 k-points): from 12 s (bands at 30 k-points) to 30 s (bands at 320 k-points) on 16 vCPUs (AMD EPYC), summing to 1.8 min.", "BoltzTraP2, band interpolation and Boltzmann transport, 3 runs (12 atoms, 8 bands): from 4 s (30 irreducible k-points) to 4 s (164 irreducible k-points) on 4 vCPUs (AMD EPYC), summing to 12 s.", "Together these used 29 vCPU-minutes."]}}